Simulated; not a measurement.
{"formula": "Zr2Te4O11Cl2", "space_group": "P-1", "property": "orbital make-up of the electronic states", "method": {"name": "r²SCAN+rVV10, with Löwdin's projections of the states", "program": "our DFT code", "known_error": "In our tests on 61 crystals, our DFT code and VASP agreed within 0.05 eV on a centre and 1 point on a share nine times in ten, but another choice of orbitals often changes a share by 10 to 60% of itself, and typically moves a centre by 0.1 eV, or by 0.3 for an early metal's d and 0.7 for a metal's p."}, "notes": ["Our DFT code projects the states on free atoms' orbitals, made orthogonal by Löwdin's method, and our own script averages over energy, so counts and shares are approximate.", "A shell's centre is the mean energy of the middle 80% of its filled states, over all its element's atoms, and its marks are the means around their 10% and 90% points. Its count includes its share of the bonds, so a formally empty shell has one too.", "What a shell has below the lowest energy that is counted, as in the 2s bands of N, O and F, is left out, so its count can be short.", "Energies are from the valence-band top, and states are counted down to −12 eV, or −17 for Te 5s. A shell may have gaps between its marks, so its centre is a mean and needn't be a level. Weight in a distant band can pull a mark far out, and the centre too.", "The shares of the highest filled and the lowest empty state are means over any states that are degenerate with them. Those within 0.3 eV can differ, since a flatter band nearby can outweigh that state.", "The rest of the states lies in shells that aren't named, such as most elements' outer s, or in no orbital, as between the atoms. Most metals' empty p shells aren't projected on, so their neighbours' counts and shares take in part of that weight.", "These states are calculated without spin–orbit coupling, which would split Te 5p.", "The remaining notes are on the crystal's structure and ground state.", "The gap in r²SCAN+rVV10 is typically 20 to 30% too narrow, by our tests."], "structure": {"cell": {"a": 7.81, "b": 9.304, "c": 10.255, "alpha": 110.14, "beta": 107.62, "gamma": 98.93}, "sites": [["Zr", "2i", 0.1136, 0.3889, 0.3808], ["Zr", "2i", 0.3753, 0.1099, 0.1091], ["Te", "2i", 0.0148, 0.2705, 1.0014], ["Te", "2i", 0.2194, 0.0282, 0.7363], ["Te", "2i", 0.2554, 0.5006, 0.7919], ["Te", "2i", 0.483, 0.771, 0.4692], ["Cl", "2i", 0.1031, 0.8816, 0.3716], ["Cl", "2i", 0.3672, 0.6078, 0.1083], ["O", "2i", 0.0704, 0.8272, 0.6773], ["O", "2i", 0.0691, 0.6055, 0.8316], ["O", "2i", 0.1089, 0.4905, 0.6], ["O", "2i", 0.1765, 0.1381, 0.9173], ["O", "2i", 0.1728, 0.9114, 0.0553], ["O", "2i", 0.1836, 0.2597, 0.1773], ["O", "2i", 0.2917, 0.5907, 0.4141], ["O", "2i", 0.3242, 0.3256, 0.5122], ["O", "2i", 0.415, 0.0116, 0.8923], ["O", "2i", 0.4419, 0.6762, 0.837], ["O", "2i", 0.4889, 0.1333, 0.3302]], "relaxed_in": "r²SCAN+rVV10", "starting_structure": "a measured one from the Crystallography Open Database"}, "values": {"filled_shells": {"Zr 4d": {"electrons_per_atom": 1.7, "centre_eV": -3.52, "lower_mark_eV": -6.4, "upper_mark_eV": -1.5}, "Te 5s": {"electrons_per_atom": 1.3, "centre_eV": -8.02, "lower_mark_eV": -10.7, "upper_mark_eV": -0.9}, "Te 5p": {"electrons_per_atom": 1.9, "centre_eV": -4.23, "lower_mark_eV": -6.3, "upper_mark_eV": -1.3}, "Cl 3p": {"electrons_per_atom": 5.6, "centre_eV": -1.17, "lower_mark_eV": -3.1, "upper_mark_eV": -0.4}, "O 2p": {"electrons_per_atom": 5.0, "centre_eV": -2.66, "lower_mark_eV": -6.0, "upper_mark_eV": -0.8}}, "shares_within_0.3_eV_of_the_valence_band_top_percent": {"Cl 3p": 41, "O 2p": 37, "Te 5s": 11, "Te 5p": 8, "Zr 4d": 1, "the rest": 2}, "shares_within_0.3_eV_of_the_conduction_band_bottom_percent": {"Te 5p": 54, "O 2p": 14, "Zr 4d": 13, "Cl 3p": 3, "Te 5s": 1, "the rest": 14}, "shares_of_the_highest_filled_state_percent": {"Cl 3p": 49, "O 2p": 28, "Te 5s": 13, "Te 5p": 7, "the rest": 2}, "shares_of_the_lowest_empty_state_percent": {"Te 5p": 55, "Zr 4d": 14, "O 2p": 14, "Cl 3p": 2, "Te 5s": 1, "the rest": 14}}, "ground_state": {"method": "r²SCAN+rVV10", "program": "our DFT code", "energy_above_hull_meV_per_atom": 0, "magnetic_order": "none"}, "run_times": {"this_property": ["Our DFT code, r²SCAN+rVV10 single point with density of states (38 atoms, 36 k-points, 392-point k-mesh for the density of states): 3.8 min on 16 vCPUs (AMD EPYC)."]}}